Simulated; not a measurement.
{"material": "amorphous SiO₂/largely crystalline HfO₂ with an oxide layer of 50% Nd and 50% U, at 3.6×10¹⁴ cations/cm²", "family": "thinner and thicker dipole layers between amorphous silica and largely crystalline hafnia", "design": {"dopant": "U", "codopant": "Nd", "share": 50, "cations": 4}, "added_cations_1e14_per_cm2": {"Nd": 1.81, "U": 1.81}, "method": "Learned potentials made this structure. NEP89 quenched the two films, and PET-MAD relaxed them, and then, with every mass set to 25 u, melted the middle of the stack at 5000 K, held it at 3200 K for 4.5 ps, cooled it to 1400 K in 9 ps and then to 100 K, and relaxed it. r²SCAN in our DFT code at 500 eV (PAW, Γ point, dipole correction) then relaxed it for up to 12 steps, towards 0.12 eV/Å. Atoms tagged 0 stayed where the potentials put them, and those tagged 2 moved as one body. The undoped stacks' and crystalline oxides' values were calculated beforehand in our DFT code, with the same PAW files. A threshold shift is the vacuum step of a blank, which is the same stack with a layer of HfO₂, less this stack's. The learned potential is poor for open 4f shells, so it melted La in place of Nd, and only the DFT relaxation tells the two apart. There Nd is trivalent, with its 4f electrons held in the core, so their levels are left out of the gap. The blank's layer has as many cations as this one. What HSE06 adds to the blank is taken from a blank with eight. No cell was tested for whether bonds still join the silica to the hafnia.", "check_against_measurements": "At this dose the method failed its check. With La, Al and Y, mean shifts from the blank were 0.165 V off, where predicting no shift gives 0.166, though the three came out in the measured order. From the stack with no layer, which wasn't the check's zero, they were 0.05 V off. The measured values were interpolated or scaled from other doses, and the other elements and quantities are unchecked at this one. No measured shift was compared for Nd. No measured shift was compared for U.", "limits": "There is no silicon channel, gate metal or fixed charge, and the layer was put at the interface by hand. The potentials have no explicit long-range electrostatics. PET-MAD's energies favour large dipoles more than r²SCAN's do, so it probably exaggerates differences between layers. The slab's free faces can set its gap. The melt's height is fixed by an assumed volume for each oxide, which the added thickness mostly repeats.", "note": "This is one small glass. Its step scatters from glass to glass by 0.6 to 1.2 V, depending on the layer, so only the mean of many is a prediction. A state's shares are as our DFT code divides it among the atoms, and another division would give other shares.", "caution": "Some of these results are doubtful; see the notes after them.", "zero_of_the_shifts": "The blank only adds HfO₂ to HfO₂, which should shift nothing, yet its vacuum step lies 0.21 ± 0.05 V from that of the stack with no layer, for an unknown cause. So the zero of these shifts is unsure by about that much, and those from the blank were mostly more negative than the measured ones.", "threshold_shift_of_all_cells_V": {"mean": -0.228, "standard_error": 0.063, "cells": 125, "mean_from_the_stack_with_no_layer": -0.016}, "r2SCAN": {"vacuum_step_hafnia_less_silica_eV": -1.656, "slab_gap_eV": 2.162, "highest_filled_state_shares": {"O": 0.94, "Si": 0.01, "Hf": 0.02, "Nd": 0.01, "U": 0.02}, "lowest_empty_state_shares": {"O": 0.08, "Si": 0.0, "Hf": 0.0, "Nd": 0.0, "U": 0.92}, "threshold_shift_V": 0.209, "largest_force_left_eV_per_angstrom": 0.101, "dopants": {"Nd": {"effective_coordination_number": 4.94, "oxygen_bond_angstrom": 2.4, "share_of_its_oxygens_on_Si": 0.3, "share_of_its_oxygens_on_Hf": 0.8}, "U": {"effective_coordination_number": 4.4, "oxygen_bond_angstrom": 1.984, "share_of_its_oxygens_on_Si": 0.4, "share_of_its_oxygens_on_Hf": 0.5}}, "Si_O_Si_bridges": 43, "oxygens_on_one_Si": 10, "O_O_bonds": 0}, "structure_from_the_learned_potentials": {"cell_angstrom": [10.5, 10.5, 28.0], "elements": "O Si O O O O Si O O O Si O O Si O O Si Si Si O O Si O O O Si Si O Si O O O Si O O Si Si O O Si O Si O Si O O O O Si Si O O Si O O Si O O Si O O O O O O O Si O O O Si O O O Hf O O O O O Hf O O Hf O O Hf O O O Hf O O O Hf O O O Hf O Hf O O O O O O O O O O O Hf O O Hf Hf Hf O O Hf O O Hf Hf Hf Hf Hf Hf Hf O O O Hf Hf Hf O O O O O O Hf O O O O O O O O Nd O Nd O U U", "tags": "0100100010110011011101001011001101001001100010000001001000010111011011111122122211121122122121122121112221121222221121222221212221111111211112121111111111111", "positions_angstrom": [[7.891, 5.193, 6.422], [9.197, 1.866, 10.626], [6.822, 0.282, 8.151], [1.609, 0.13, 8.102], [1.938, 1.672, 10.326], [0.536, 1.276, 5.98], [8.693, 3.921, 7.086], [8.406, 7.182, 8.123], [2.258, 9.687, 11.168], [0.491, 7.145, 8.015], [9.682, 4.592, 10.035], [7.76, 1.659, 9.953], [2.058, 3.404, 5.472], [9.74, 7.282, 9.062], [9.404, 6.189, 10.22], [5.067, 7.055, 10.02], [4.563, 2.6, 8.36], [1.466, 8.438, 10.471], [8.251, 3.874, 14.409], [0.782, 4.523, 10.265], [5.439, 8.671, 7.855], [9.039, 0.948, 13.462], [3.94, 5.146, 5.333], [1.858, 6.798, 5.742], [2.931, 3.277, 12.313], [4.308, 0.776, 6.032], [7.113, 6.438, 13.73], [7.85, 10.457, 13.88], [6.03, 9.64, 9.005], [7.02, 7.79, 5.949], [4.725, 8.864, 11.959], [3.972, 0.99, 11.832], [7.302, 1.797, 8.418], [10.426, 8.583, 9.875], [4.41, 7.724, 5.587], [0.564, 7.515, 6.419], [5.836, 7.928, 11.171], [9.622, 7.086, 5.791], [4.414, 2.258, 5.283], [3.23, 2.241, 11.105], [9.433, 0.9, 11.877], [1.221, 1.483, 8.904], [6.127, 2.892, 8.458], [3.434, 6.524, 6.069], [8.447, 7.086, 14.39], [3.928, 3.719, 7.406], [5.436, 10.142, 5.674], [4.317, 1.161, 7.623], [8.194, 6.815, 6.542], [3.628, 3.622, 5.817], [8.135, 2.38, 7.134], [1.33, 7.261, 11.556], [0.884, 2.815, 6.401], [3.536, 6.479, 7.679], [10.165, 1.507, 9.358], [1.424, 10.497, 6.48], [8.848, 4.271, 8.646], [2.868, 0.084, 5.744], [5.616, 8.594, 6.238], [0.654, 5.362, 13.329], [0.703, 9.109, 6.161], [6.62, 7.138, 12.334], [9.798, 8.682, 18.991], [4.667, 10.183, 9.756], [10.112, 3.799, 6.312], [4.102, 2.807, 9.882], [3.635, 6.764, 9.275], [1.507, 2.741, 7.917], [3.133, 5.552, 10.254], [6.815, 8.87, 10.22], [3.873, 10.012, 11.169], [2.611, 8.006, 9.4], [5.858, 6.397, 14.847], [9.518, 4.469, 15.26], [9.972, 0.503, 21.188], [8.224, 9.887, 20.901], [10.083, 0.923, 19.011], [6.472, 9.565, 22.712], [8.223, 7.163, 20.709], [8.22, 1.914, 20.701], [10.308, 6.511, 14.983], [8.608, 2.484, 13.726], [1.538, 0.235, 16.913], [4.721, 8.418, 22.29], [7.937, 5.565, 17.162], [2.624, 8.337, 18.461], [1.221, 8.419, 22.293], [1.221, 4.641, 20.903], [2.781, 5.785, 18.924], [4.721, 9.888, 20.898], [8.221, 3.164, 22.287], [6.354, 6.38, 18.976], [8.222, 4.638, 20.901], [9.193, 3.442, 11.069], [8.297, 7.071, 18.422], [2.973, 1.872, 22.657], [2.976, 7.123, 22.666], [10.27, 7.096, 16.915], [6.472, 5.752, 21.192], [3.34, 6.156, 13.264], [1.289, 9.976, 14.97], [5.088, 8.81, 17.698], [4.719, 4.64, 20.902], [6.468, 7.124, 22.66], [6.471, 1.872, 22.655], [2.009, 5.888, 15.838], [5.37, 1.663, 14.256], [4.718, 7.165, 20.706], [9.942, 5.918, 19.126], [4.719, 1.914, 20.701], [9.968, 1.871, 22.66], [1.221, 9.889, 20.9], [2.971, 0.503, 21.186], [1.218, 7.167, 20.711], [2.801, 0.48, 14.227], [8.376, 10.355, 18.513], [8.223, 8.417, 22.292], [6.079, 4.921, 16.678], [2.97, 9.565, 22.713], [1.218, 1.916, 20.703], [4.72, 3.164, 22.287], [9.973, 9.564, 22.716], [9.969, 7.122, 22.669], [2.622, 4.497, 17.224], [9.971, 5.754, 21.195], [0.788, 7.448, 18.62], [1.22, 3.167, 22.289], [6.473, 0.501, 21.185], [2.97, 5.755, 21.194], [3.43, 9.838, 17.344], [0.741, 8.175, 14.447], [7.742, 8.785, 17.454], [6.494, 0.562, 19.087], [5.002, 1.982, 18.559], [4.465, 7.216, 18.643], [1.42, 1.674, 18.5], [6.471, 4.313, 22.715], [6.178, 3.501, 18.132], [8.189, 1.043, 16.958], [2.143, 2.888, 15.457], [4.62, 0.977, 16.793], [9.971, 4.312, 22.717], [3.628, 6.831, 15.066], [2.969, 4.313, 22.717], [0.813, 3.43, 17.714], [3.106, 0.54, 19.061], [7.547, 4.902, 13.367], [3.203, 8.729, 15.599], [4.383, 6.14, 16.944], [3.21, 2.946, 18.415], [10.356, 0.595, 14.326], [8.937, 3.43, 17.45], [7.158, 3.584, 15.604], [6.67, 10.281, 15.671], [4.323, 3.906, 16.021], [3.708, 2.256, 14.704], [1.944, 5.329, 11.897]]}, "structure_after_r2SCAN": {"cell_angstrom": [10.5, 10.5, 28.0], "elements": "O Si O O O O Si O O O Si O O Si O O Si Si Si O O Si O O O Si Si O Si O O O Si O O Si Si O O Si O Si O Si O O O O Si Si O O Si O O Si O O Si O O O O O O O Si O O O Si O O O Hf O O O O O Hf O O Hf O O Hf O O O Hf O O O Hf O O O Hf O Hf O O O O O O O O O O O Hf O O Hf Hf Hf O O Hf O O Hf Hf Hf Hf Hf Hf Hf O O O Hf Hf Hf O O O O O O Hf O O O O O O O O Nd O Nd O U U", "tags": "0100100010110011011101001011001101001001100010000001001000010111011011111122122211121122122121122121112221121222221121222221212221111111211112121111111111111", "positions_angstrom": [[7.891, 5.193, 6.422], [9.203, 1.839, 10.597], [6.822, 0.282, 8.151], [1.609, 0.13, 8.102], [1.927, 1.624, 10.334], [0.536, 1.276, 5.98], [8.693, 3.921, 7.086], [8.406, 7.182, 8.123], [2.25, 9.644, 11.193], [0.491, 7.145, 8.015], [9.682, 4.571, 10.017], [7.75, 1.688, 9.951], [2.058, 3.404, 5.472], [9.74, 7.282, 9.062], [9.428, 6.172, 10.219], [5.068, 7.033, 9.97], [4.563, 2.6, 8.36], [1.46, 8.409, 10.467], [8.08, 3.659, 14.19], [0.793, 4.478, 10.136], [5.439, 8.671, 7.855], [8.888, 0.726, 13.308], [3.94, 5.146, 5.333], [1.858, 6.798, 5.742], [2.934, 3.204, 12.295], [4.308, 0.776, 6.032], [7.008, 6.244, 13.598], [7.745, 10.171, 13.672], [6.03, 9.64, 9.005], [7.02, 7.79, 5.949], [4.719, 8.806, 11.936], [3.985, 0.944, 11.82], [7.302, 1.797, 8.418], [10.42, 8.577, 9.883], [4.41, 7.724, 5.587], [0.564, 7.515, 6.419], [5.83, 7.889, 11.121], [9.622, 7.086, 5.791], [4.414, 2.258, 5.283], [3.236, 2.179, 11.082], [9.418, 0.766, 11.762], [1.221, 1.483, 8.904], [6.127, 2.892, 8.458], [3.434, 6.524, 6.069], [8.357, 6.84, 14.248], [3.928, 3.719, 7.406], [5.436, 10.142, 5.674], [4.317, 1.161, 7.623], [8.194, 6.815, 6.542], [3.628, 3.622, 5.817], [8.135, 2.38, 7.134], [1.347, 7.192, 11.51], [0.884, 2.815, 6.401], [3.536, 6.479, 7.679], [10.158, 1.511, 9.318], [1.424, 10.497, 6.48], [8.848, 4.271, 8.646], [2.868, 0.084, 5.744], [5.616, 8.594, 6.238], [0.588, 5.188, 13.127], [0.703, 9.109, 6.161], [6.579, 7.024, 12.235], [9.677, 8.47, 18.737], [4.655, 10.159, 9.752], [10.112, 3.799, 6.312], [4.093, 2.782, 9.879], [3.634, 6.761, 9.251], [1.507, 2.741, 7.917], [3.149, 5.499, 10.17], [6.815, 8.856, 10.209], [3.866, 9.962, 11.163], [2.621, 8.006, 9.403], [5.764, 6.23, 14.713], [9.4, 4.205, 14.992], [9.822, 0.268, 20.918], [8.075, 9.652, 20.631], [9.928, 0.714, 18.741], [6.323, 9.33, 22.442], [8.074, 6.928, 20.439], [8.07, 1.678, 20.431], [10.214, 6.297, 14.778], [8.342, 2.238, 13.529], [1.39, 0.006, 16.679], [4.572, 8.182, 22.02], [7.888, 5.293, 16.952], [2.505, 8.133, 18.231], [1.071, 8.184, 22.023], [1.071, 4.405, 20.633], [2.624, 5.573, 18.673], [4.572, 9.653, 20.628], [8.071, 2.929, 22.017], [6.2, 6.129, 18.628], [8.073, 4.403, 20.631], [9.247, 3.409, 11.07], [8.202, 6.851, 18.141], [2.823, 1.637, 22.387], [2.827, 6.888, 22.396], [10.123, 6.885, 16.696], [6.322, 5.517, 20.922], [3.33, 6.024, 13.098], [1.145, 9.792, 14.745], [4.939, 8.546, 17.349], [4.57, 4.404, 20.632], [6.319, 6.889, 22.39], [6.321, 1.637, 22.385], [1.89, 5.698, 15.609], [5.337, 1.4, 14.14], [4.568, 6.929, 20.436], [9.822, 5.707, 18.877], [4.57, 1.678, 20.431], [9.818, 1.636, 22.39], [1.071, 9.654, 20.63], [2.822, 0.268, 20.916], [1.069, 6.931, 20.441], [2.691, 0.305, 14.046], [8.236, 10.133, 18.26], [8.073, 8.181, 22.022], [5.984, 4.729, 16.572], [2.821, 9.33, 22.443], [1.068, 1.681, 20.433], [4.57, 2.929, 22.017], [9.824, 9.328, 22.446], [9.819, 6.886, 22.399], [2.482, 4.244, 16.955], [9.821, 5.519, 20.925], [0.672, 7.228, 18.378], [1.07, 2.931, 22.019], [6.324, 0.266, 20.915], [2.821, 5.519, 20.924], [3.29, 9.628, 17.1], [0.559, 8.0, 14.248], [7.611, 8.578, 17.192], [6.334, 0.324, 18.82], [4.864, 1.773, 18.314], [4.304, 7.0, 18.382], [1.268, 1.456, 18.246], [6.321, 4.077, 22.445], [6.1, 3.25, 17.953], [8.028, 0.838, 16.71], [2.072, 2.694, 15.248], [4.496, 0.75, 16.555], [9.821, 4.077, 22.447], [3.54, 6.666, 14.916], [2.82, 4.077, 22.447], [0.657, 3.19, 17.443], [2.962, 0.318, 18.8], [7.376, 4.706, 13.172], [3.024, 8.538, 15.351], [4.224, 5.868, 16.73], [3.058, 2.723, 18.183], [10.196, 0.448, 14.218], [8.81, 3.154, 17.114], [7.02, 3.409, 15.417], [6.531, 10.106, 15.477], [4.255, 3.642, 15.859], [3.655, 2.05, 14.499], [1.942, 5.231, 11.77]]}, "notes_on_the_results": {"known_limit": "Where our DFT code holds a lanthanide's 4f shell in the core, it uses pslibrary's PAW files with an added f projector. That projector was set by agreement with VASP, so a repeat in VASP isn't wholly independent. "}, "run_times": ["melt and quench of 2 cells with the learned potential PET-MAD, 64 runs (157 atoms): 1,991 to 5,179 s each on 4 vCPUs (AMD EPYC, Intel Xeon).", "r²SCAN relaxation in our DFT code, 126 runs (157 atoms): 367 to 2,082 s each on 16 vCPUs (AMD EPYC, Intel Xeon).", "HSE06 single point in our DFT code, 4 runs (157 atoms): 545 to 947 s each on 16 vCPUs (AMD EPYC)."]}